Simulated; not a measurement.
{"formula": "CuGa2AsTe2", "space_group": "I-4m2", "property": "point defect", "of": {"defect": "As on Te's site"}, "method": {"name": "HSE06 supercell at one k-point, with the atoms held where r²SCAN+rVV10 left them after a search in PBEsol, and corrected for its size", "program": "VASP 6.6.1, with our DFT code for the band gap and the permittivities, our DFT code for the step to the valence-band top, and pydefect 0.10.1 for the correction", "known_error": "This sort of defect wasn't checked systematically, but donors' levels deeper than 0.1 eV were 0.3 eV from measured ones on average, and anion vacancies' 0.5 eV. Any check of this hybrid's levels against measurement, here or in the notes, used r²SCAN's step from the supercell's highest filled level to the valence-band top. None was repeated with the hybrid's own step, which is used here. That step is calculated in our DFT code, and is taken to be the same in VASP."}, "notes": ["Charges from +1 to −1 were calculated, in a supercell of 54 atoms whose images lie 12.4 Å apart. There, at one mean-value k-point, away from Γ, VASP relaxed seven defect structures with PBEsol, and then, with r²SCAN+rVV10, the best at each charge that the defect held. A relaxation stops, often at its first step in the second functional, once it is predicted to gain under 4 meV more in the first or 8 meV in the second, and that gain is counted. One that runs out of steps may have up to 50 meV left. The size correction (after Kumagai and Oba) uses a static permittivity of 12.3 to 12.5 by axis, from our DFT code's perturbation theory with r²SCAN. That functional gives this crystal a direct gap of only 0.42 eV, so the permittivity is a rough one, from a coarse k-mesh that avoids the points of high symmetry.", "Only the nearest neighbours are listed, so longer bonds may be left out.", "The remaining notes are on the crystal's structure and ground state.", "The ground state's two gaps alone don't show whether spin–orbit coupling has inverted the bands.", "r²SCAN+rVV10 puts Cu's and Ag's filled d levels too high, so such a compound's gap is typically 0.6 to 1.1 eV too narrow, and can close.", "With spin–orbit coupling a gap in r²SCAN+rVV10 is usually too narrow, unless the bands are inverted, so it needn't be nearer the real one than the gap without."], "caution": "Some of these results are doubtful; see the notes after them.", "values": {"host_band_gap_eV": 0.94, "stable_charges": [0, -1], "transition_levels": [{"charges": "0/-1", "above_valence_band_eV": null, "below_conduction_band_eV": null}]}, "structure": {"cell": {"a": 4.141, "c": 17.755}, "sites": [["Cu", "2a", 0, 0, 0], ["Ga", "4e", 0, 0, 0.3266], ["As", "2c", 0, 0.5, 0.25], ["Te", "4f", 0, 0.5, 0.582]], "relaxed_in": "r²SCAN+rVV10", "starting_structure": "a calculated one, made by putting other elements into a structure from the Materials Project or the Crystallography Open Database and relaxing it with the learned potential PET-OMat"}, "ground_state": {"method": "r²SCAN+rVV10", "program": "our DFT code", "energy_above_hull_meV_per_atom": 17, "magnetic_order": "none"}, "notes_on_the_results": {"notes": ["VASP then ran HSE06 on two of the defect's structures and on the perfect cell, with the atoms held. Those are the states that were stable in r²SCAN or might become so, and the hybrid hasn't tested any other charge. The valence-band top is the perfect cell's highest level, moved by HSE06's own step from its k-point to the true top, and the gap of 0.9 eV is HSE06's by our DFT code. These values leave out spin–orbit coupling, which narrows the ground state's gap by 0.15 eV. The step from the perfect cell's highest filled level to the valence-band top is 0.23 eV, by two HSE06 runs in our DFT code on r²SCAN+rVV10's structures: the perfect supercell at its one k-point, and the crystal's own cell on a k-mesh. Having only one k-point shifts that level, usually downwards through the exact exchange, and counting the step from it cancels that error.", "A carrier is widely spread in the hybrid. In so small a cell its exchange with itself and the size correction then make its level too deep, so that isn't settled. In our tests such acceptors came out 0.15 to 0.35 eV deeper than measured.", "As the Fermi level rises through the gap, the defect's charge goes from 0 to −1. (0/−1) isn't settled, and came out 0.12 eV above the valence-band top and 0.82 eV below the conduction-band bottom. No positive state was found to be stable in the gap.", "Counting from the valence-band top, the study from r²SCAN+rVV10's energies, in the same gap, has (0/−1) shallow, about 0.034 eV from the valence-band top by a hydrogen-like model.", "At a charge of −1, it has 2 Cu at 2.35 Å and 2 Ga at 2.42 Å, where Te had 2 Cu at 2.53 Å and 2 Ga at 2.63 Å. At a charge of 0, with one unpaired electron and 47% of the atoms' spin on one As, two Cu and two Te, it has 2 Cu at 2.34 to 2.36 Å and 2 Ga at 2.43 Å, where Te had 2 Cu at 2.53 Å and 2 Ga at 2.63 Å.", "At a charge of 0 a carrier has a wide orbital, which in so small a cell gains up to 0.10 eV too much by exchange with itself, so it may be bound that much less."]}, "run_times": {"this_property": ["Our DFT code, r²SCAN single point, 2 runs (6 atoms): 8 s (64 k-points) and 9 s (243 k-points) on 4 vCPUs (AMD EPYC).", "Our DFT code, r²SCAN single point with band energies, 3 runs (6 atoms): from 9 s (147 k-points, bands at 4 k-points) to 16 s (144 k-points, bands at 87 k-points) on 4 vCPUs (AMD EPYC), summing to 38 s.", "Our DFT code, HSE06 single point with band energies (6 atoms, 147 k-points, bands at 4 k-points): 87 s on 16 vCPUs (AMD EPYC).", "Our DFT code, HSE06 single point (6 atoms, 147 k-points): 37 s on 16 vCPUs (AMD EPYC).", "Our DFT code, r²SCAN DFPT permittivity and Born charges with their ground state (6 atoms, 64 k-points): 4.2 min on 4 vCPUs (AMD EPYC).", "Our DFT code, r²SCAN DFPT Γ-point phonons with their ground state (6 atoms, 64 k-points): 18 min on 4 vCPUs (AMD EPYC).", "pydefect, finite-size charge corrections, 7 runs: 2 s each on 4 vCPUs, summing to 14 s.", "Our DFT code, HSE06 single point of the perfect supercell for the step to the valence-band top (54 atoms, 1 k-point): 21 s on 16 vCPUs (Intel Xeon).", "Our DFT code, HSE06 single point with band edges for the step to the valence-band top (6 atoms, 108 k-points): 11 s on 16 vCPUs (Intel Xeon).", "Its runs, timed or not, include those on the perfect crystal, and the semilocal search for the defect's structures."]}}